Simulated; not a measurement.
{"formula": "ZrGeO4", "space_group": "I4_1/a", "property": "relaxed structure and ground state", "method": {"name": "vdW-DF3-opt2", "program": "VASP 6.6.1", "in_general": "The crystal is relaxed with density functional theory in VASP, a plane-wave PAW code, using vdW-DF3-opt2, a nonlocal van der Waals functional, with spin. DFT starts from a learned potential's guess (PET-MAD or PET-OMat) where that lies near the starting structure, and from the starting structure too where the guess goes far. A few collinear magnetic orders are tried wherever a moment survives, and the relaxation keeps the starting symmetry unless such an order lowers it. All this is at 0 K, for perfectly ordered crystals, without zero-point energy, spin–orbit coupling or a Hubbard U. VASP gives the energies, forces and stresses, and our own optimiser moves the atoms and the cell, with the stress corrected for the finite cutoff."}, "values": {"volume_Å3_per_atom": 10.55, "density_g_per_cm3": 5.98, "formation_energy_eV_per_atom": -2.76, "band_gap_eV": 3.87, "least_direct_gap_eV": 3.98, "magnetic_order": "none"}, "structure": {"origin_choice": 2, "cell": {"a": 4.887, "c": 10.598}, "sites": [["Zr", "4a", 0, 0.25, 0.125], ["Ge", "4b", 0, 0.25, 0.625], ["O", "16f", 0.1735, 0.0175, 0.2926]], "relaxed_in": "vdW-DF3-opt2", "starting_structure": "a measured one from the Crystallography Open Database", "before_relaxation": {"space_group": "I4_1/a", "origin_choice": 2, "cell": {"a": 4.866, "c": 10.55}, "sites": [["Zr", "4a", 0, 0.25, 0.125], ["Ge", "4b", 0, 0.25, 0.625], ["O", "16f", 0.1726, 0.0164, 0.2928]]}}, "measured": ["Measured at an unlisted temperature: a = 4.866 Å and c = 10.550 Å (Ennaciri et al., Materials Research Bulletin 19, 793, 1984; COD 1542115). The relaxed volume is 1.3% larger. In the measured cell, the relaxed fractional coordinates put every atom within 0.01 Å of its measured place."], "notes_on_the_results": {"notes": ["Relaxed ZrGeO₄: space group I4_1/a, 12 atoms in the primitive cell, 10.55 Å³ per atom, 5.98 g/cm³", "Neighbours: Zr has 8 O (4 at 2.14 and 4 at 2.27 Å) [ZrO₈ triangular dodecahedron]. Ge has 4 O at 1.79 Å [GeO₄ tetrahedron, angles 104 to 121°]. O has 1 Ge at 1.79 Å and 2 Zr at 2.14 and 2.27 Å. The shortest Zr–Ge distance is 3.46 Å, Zr–Zr 3.60 Å and Ge–Ge 3.60 Å.", "Formation energy: −2.760 eV per atom, from hcp Zr (space group P6_3/mmc), Ge (space group Fd-3m) and O₂ molecules.", "Magnetism: no moments survive from a start with parallel spins.", "Band gap (vdW-DF3-opt2): 3.87 eV, indirect, from Γ to a point near k = (0.58, 0.13, 0.01). The least direct gap is 3.98 eV, at a point near k = (0.58, 0.11, 0.06). Here k is in the reciprocal axes of the conventional cell."]}, "run_times": {"this_calculation": ["VASP, vdW-DF3-opt2 single point, 2 runs (12 atoms): 38 s (36 k-points, spin-polarised, light settings) and 1.9 min (144 k-points) on 16 vCPUs.", "The learned potential PET-OMat, finite-difference Hessian to precondition DFT's relaxation (12 atoms): 18 s on 4 vCPUs (AMD EPYC).", "VASP, vdW-DF3-opt2 relaxation (12 atoms, 36 k-points, 3 steps): 1.8 min on 16 vCPUs (AMD EPYC).", "VASP, vdW-DF3-opt2 single point with band energies (12 atoms, 75 k-points, bands at 130 k-points): 2.2 min on 16 vCPUs (Intel Xeon).", "Together these used 1.8 vCPU-hours."]}}